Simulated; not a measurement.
{"material": "amorphous Sn₀.₆La₀.₄O₁.₈ on 4H-SiC", "family": "amorphous insulators on GaN and silicon carbide", "design": {"channel": "4H-SiC", "host": "Sn", "guest": "La", "share": 0.4, "nitrogen": 0}, "what": "one cell of amorphous Sn₀.₆La₀.₄O₁.₈", "formula": "La14Sn21O63", "method": "Quenched from the melt with the learned potential PET-MAD, which also gave the vibrations, and relaxed with its cell in r²SCAN (our DFT code). The gap with vibrations is from one snapshot, so its difference from the gap at rest is noisy. A gap is at Γ. It passes over one filled level for every 20 anions, and up to as many empty ones that are spread over fewer than ten atoms. The optical permittivity is from r²SCAN in VASP.", "check_against_measurements": {"summary": "Barriers for holes were compared with 18 photoemission values from three groups, mostly of simple oxides on GaN. A change of insulator within one group's values was 0.63 eV off, against 1.03 eV for predicting no change, but among the metal oxides alone it was hardly better than predicting no change. Barriers for electrons failed the same check (1.6 eV off, no better than no change), and oxynitrides, the interface's own dipole and the other properties are unchecked.", "properties": {"barrier for holes": {"bar": "missed, with an error in a change of 0.63 eV, where 0.5 was allowed and predicting no change gives 1.03", "least_change_taken_as_resolved": "0.65 eV"}}, "failed": {"barrier for electrons": "an error in a change of 1.63 eV, against a bar of 0.50 and 1.60 for predicting no change"}}, "known_limit": "Against 12 measured cases on GaN and SiC, ten of this method's conduction edges were within about 0.8 eV, as often high as low. MgO's was about 3 eV too low, and that of an oxide of Al and Ti 1.5 eV too high. So a change in the barrier for electrons between insulators was no better than predicting none.", "caveats": ["By our own rule, a cell is partly crystallised if its cations' strongest Bragg peak is over half a perfect crystal's. Glassy ones have 0.15 to 0.4 of it, and some lie between.", "The hybrid's gaps of these glasses can miss those of real films by about 2 eV either way. Silica's is 9.9 eV against a measured 8.9 (Afanas'ev and Stesmans, 2000), and MgO's barriers on GaN are 2.3 eV for holes and 0.1 for electrons, against a measured 1.2 and 2.8 (Supardan and colleagues, 2019)."], "quench_ps": 14.1, "partly_crystallised": false, "density_g_cm3": 5.982, "optical_permittivity_zz": 3.872, "gap_ev": {"r2scan": 2.492, "hse06": 3.466, "dielectric_dependent_pbe0": 4.275, "dielectric_dependent_pbe0_with_vibrations": 4.179}, "cations": {"La": {"anions_around": 7.143, "median_bond_angstrom": 2.525}, "Sn": {"anions_around": 5.476, "median_bond_angstrom": 2.042}}, "largest_force_left_ev_angstrom": 0.062, "structure_from_learned_potential": {"lattice_angstrom": [[11.475, 0.0, 0.0], [0.0, 11.475, 0.0], [0.0, 0.0, 11.475]], "sites_fractional": [["La", 0.0716, 0.7853, 0.3578], ["La", 0.2316, 0.4419, 0.8316], ["La", 0.0333, 0.3995, 0.0878], ["Sn", 0.5403, 0.9366, 0.7808], ["Sn", 0.4835, 0.7543, 0.5354], ["O", 0.1466, 0.6855, 0.536], ["O", 0.1834, 0.4501, 0.6057], ["La", 0.7734, 0.2947, 0.6497], ["O", 0.7035, 0.9818, 0.808], ["O", 0.1755, 0.5397, 0.0161], ["O", 0.7717, 0.8094, 0.9671], ["O", 0.2601, 0.0202, 0.0748], ["O", 0.9392, 0.5456, 0.9608], ["La", 0.3604, 0.6643, 0.2077], ["O", 0.5615, 0.0431, 0.3101], ["O", 0.2131, 0.5396, 0.325], ["O", 0.6647, 0.5743, 0.8757], ["O", 0.3863, 0.6718, 0.6681], ["Sn", 0.4102, 0.2814, 0.0918], ["O", 0.6916, 0.7612, 0.1764], ["Sn", 0.4936, 0.3005, 0.7732], ["O", 0.0949, 0.3171, 0.8942], ["La", 0.9594, 0.5851, 0.6444], ["O", 0.3929, 0.2178, 0.2587], ["Sn", 0.7708, 0.1061, 0.3218], ["O", 0.6124, 0.7678, 0.4154], ["Sn", 0.6153, 0.8755, 0.2843], ["Sn", 0.6514, 0.6961, 0.0069], ["O", 0.72, 0.1993, 0.454], ["O", 0.0256, 0.1868, 0.0898], ["O", 0.9355, 0.1673, 0.3409], ["O", 0.9323, 0.9475, 0.6769], ["O", 0.1987, 0.0148, 0.6545], ["O", 0.8924, 0.4158, 0.5204], ["O", 0.4697, 0.1119, 0.0565], ["Sn", 0.5365, 0.6172, 0.761], ["Sn", 0.2612, 0.0031, 0.4861], ["O", 0.0488, 0.9382, 0.1847], ["O", 0.8881, 0.6914, 0.4788], ["O", 0.5839, 0.3159, 0.0825], ["Sn", 0.0379, 0.0837, 0.6789], ["O", 0.876, 0.0313, 0.9497], ["O", 0.8494, 0.3032, 0.9811], ["O", 0.7414, 0.5315, 0.0829], ["Sn", 0.239, 0.2854, 0.5593], ["La", 0.77, 0.829, 0.5661], ["Sn", 0.2654, 0.5653, 0.4976], ["Sn", 0.9792, 0.1811, 0.9226], ["O", 0.0971, 0.0688, 0.8483], ["O", 0.1527, 0.2927, 0.382], ["La", 0.5308, 0.2708, 0.422], ["O", 0.91, 0.1836, 0.7553], ["O", 0.9523, 0.4273, 0.2796], ["O", 0.0027, 0.821, 0.9693], ["O", 0.2891, 0.9941, 0.3119], ["O", 0.0705, 0.2218, 0.5722], ["Sn", 0.9794, 0.3191, 0.4126], ["Sn", 0.1603, 0.878, 0.0626], ["O", 0.7516, 0.0788, 0.1554], ["O", 0.3768, 0.2999, 0.9247], ["O", 0.3523, 0.3957, 0.4561], ["O", 0.6177, 0.6578, 0.6151], ["O", 0.3722, 0.9262, 0.8052], ["O", 0.5186, 0.6113, 0.0827], ["La", 0.8178, 0.5845, 0.3171], ["Sn", 0.8596, 0.8923, 0.8367], ["Sn", 0.2785, 0.38, 0.2916], ["O", 0.3151, 0.2689, 0.7173], ["O", 0.1153, 0.6258, 0.7782], ["O", 0.8556, 0.7465, 0.736], ["O", 0.0976, 0.9752, 0.4347], ["O", 0.5643, 0.3044, 0.6136], ["O", 0.3407, 0.1581, 0.4953], ["O", 0.4455, 0.4723, 0.784], ["O", 0.2295, 0.3132, 0.1377], ["O", 0.5122, 0.1221, 0.8114], ["O", 0.5477, 0.7654, 0.8642], ["Sn", 0.7897, 0.4548, 0.9118], ["La", 0.2307, 0.803, 0.7173], ["La", 0.2996, 0.102, 0.8695], ["Sn", 0.4127, 0.0301, 0.1999], ["O", 0.4142, 0.4435, 0.1928], ["O", 0.7782, 0.9334, 0.3531], ["O", 0.6604, 0.3186, 0.8398], ["O", 0.8434, 0.4543, 0.7473], ["O", 0.2003, 0.7651, 0.1883], ["O", 0.3395, 0.8588, 0.5338], ["La", 0.6826, 0.1509, 0.9703], ["La", 0.8636, 0.8874, 0.1308], ["O", 0.5686, 0.8914, 0.6166], ["La", 0.1227, 0.1133, 0.2424], ["O", 0.6425, 0.4435, 0.3207], ["Sn", 0.5947, 0.469, 0.1592], ["Sn", 0.0726, 0.6591, 0.9428], ["O", 0.2193, 0.7763, 0.9348], ["O", 0.9344, 0.7169, 0.2342], ["O", 0.3987, 0.6484, 0.4208], ["O", 0.4645, 0.8595, 0.1921]]}, "structure_after_r2scan": {"lattice_angstrom": [[11.672, -0.035, -0.125], [-0.035, 11.279, -0.02], [-0.125, -0.02, 11.483]], "sites_fractional": [["La", 0.0746, 0.7807, 0.3526], ["La", 0.2343, 0.4403, 0.8342], ["La", 0.0373, 0.4034, 0.0908], ["Sn", 0.5414, 0.9389, 0.7777], ["Sn", 0.4845, 0.7559, 0.5294], ["O", 0.1497, 0.6869, 0.5329], ["O", 0.1898, 0.4516, 0.6049], ["La", 0.7734, 0.2935, 0.6516], ["O", 0.7029, 0.9833, 0.8068], ["O", 0.1767, 0.5435, 0.0148], ["O", 0.7697, 0.8093, 0.9648], ["O", 0.254, 0.0233, 0.0769], ["O", 0.939, 0.5482, 0.9634], ["La", 0.3552, 0.6646, 0.1969], ["O", 0.5561, 0.0453, 0.3115], ["O", 0.2156, 0.5403, 0.3259], ["O", 0.6665, 0.5771, 0.8709], ["O", 0.3846, 0.6623, 0.6561], ["Sn", 0.4085, 0.2807, 0.0949], ["O", 0.6875, 0.7684, 0.1707], ["Sn", 0.4951, 0.2995, 0.777], ["O", 0.0963, 0.3191, 0.8962], ["La", 0.9614, 0.5832, 0.6426], ["O", 0.3902, 0.2178, 0.2628], ["Sn", 0.7759, 0.1096, 0.3245], ["O", 0.6114, 0.7708, 0.4133], ["Sn", 0.6141, 0.8785, 0.2818], ["Sn", 0.6495, 0.6959, 0.0046], ["O", 0.7204, 0.1988, 0.4561], ["O", 0.0243, 0.1895, 0.0909], ["O", 0.9379, 0.1652, 0.3469], ["O", 0.9261, 0.952, 0.6758], ["O", 0.1945, 0.0086, 0.6547], ["O", 0.8961, 0.4114, 0.5223], ["O", 0.4616, 0.1086, 0.0601], ["Sn", 0.5365, 0.6165, 0.7569], ["Sn", 0.2587, 0.0005, 0.4871], ["O", 0.0459, 0.9379, 0.1836], ["O", 0.8852, 0.6884, 0.4811], ["O", 0.5796, 0.3136, 0.0848], ["Sn", 0.0394, 0.0825, 0.6801], ["O", 0.8746, 0.0344, 0.9491], ["O", 0.852, 0.3049, 0.9795], ["O", 0.7374, 0.5327, 0.0812], ["Sn", 0.2451, 0.2864, 0.5608], ["La", 0.7693, 0.8286, 0.5638], ["Sn", 0.2727, 0.5697, 0.4995], ["Sn", 0.9804, 0.1828, 0.9222], ["O", 0.0972, 0.068, 0.8507], ["O", 0.159, 0.2922, 0.3847], ["La", 0.5297, 0.2603, 0.427], ["O", 0.9169, 0.1886, 0.7524], ["O", 0.9595, 0.4243, 0.2855], ["O", 0.998, 0.8216, 0.9679], ["O", 0.2866, 0.9901, 0.3131], ["O", 0.0784, 0.2207, 0.573], ["Sn", 0.9902, 0.3167, 0.4205], ["Sn", 0.152, 0.8824, 0.0586], ["O", 0.7493, 0.0799, 0.1589], ["O", 0.3766, 0.2999, 0.9272], ["O", 0.3575, 0.3972, 0.4595], ["O", 0.6129, 0.6559, 0.6118], ["O", 0.3763, 0.9257, 0.8013], ["O", 0.5173, 0.6119, 0.0783], ["La", 0.8204, 0.5748, 0.3198], ["Sn", 0.8563, 0.8931, 0.8362], ["Sn", 0.2836, 0.3803, 0.2946], ["O", 0.3185, 0.2668, 0.7199], ["O", 0.1151, 0.6237, 0.777], ["O", 0.8552, 0.7463, 0.7349], ["O", 0.0984, 0.9735, 0.4318], ["O", 0.5639, 0.299, 0.6185], ["O", 0.3417, 0.1547, 0.5001], ["O", 0.4479, 0.4719, 0.7889], ["O", 0.2298, 0.3142, 0.1401], ["O", 0.5139, 0.1217, 0.818], ["O", 0.5444, 0.766, 0.8619], ["Sn", 0.7898, 0.4577, 0.9112], ["La", 0.2349, 0.799, 0.7145], ["La", 0.301, 0.0977, 0.873], ["Sn", 0.4075, 0.0284, 0.2036], ["O", 0.4158, 0.4446, 0.1937], ["O", 0.7757, 0.9346, 0.3533], ["O", 0.6618, 0.3205, 0.8432], ["O", 0.8402, 0.4581, 0.7468], ["O", 0.193, 0.7611, 0.1782], ["O", 0.3431, 0.8604, 0.5363], ["La", 0.6844, 0.1526, 0.9737], ["La", 0.8612, 0.8861, 0.1314], ["O", 0.5689, 0.894, 0.6143], ["La", 0.1231, 0.1144, 0.2433], ["O", 0.6456, 0.4433, 0.3182], ["Sn", 0.5933, 0.4706, 0.1584], ["Sn", 0.0713, 0.6605, 0.9391], ["O", 0.2119, 0.7846, 0.9289], ["O", 0.9291, 0.7155, 0.236], ["O", 0.3971, 0.654, 0.4124], ["O", 0.4617, 0.8577, 0.1923]]}, "run_times": ["r²SCAN and HSE06 on the channel's crystal in our DFT code (8 atoms): 8 s on 16 vCPUs (Intel Xeon).", "melt, quench and vibrations of the glass with PET-MAD, 6 runs (98 atoms): 1,470 to 5,160 s each on 4 vCPUs (AMD EPYC).", "r²SCAN relaxation of the glass in our DFT code, 6 runs (98 atoms): 181 to 805 s each on 16 vCPUs (AMD EPYC, Intel Xeon).", "levels of the glass in our DFT code, once with HSE06 and twice with dielectric-dependent PBE0, 6 runs (98 atoms): 335 to 535 s each on 16 vCPUs (AMD EPYC, Intel Xeon).", "melt and quench of the insulator on the channel with PET-MAD, 10 runs (278 atoms): 742 to 1,832 s each on 16 vCPUs (AMD EPYC, Intel Xeon).", "r²SCAN relaxation of the stack in our DFT code, 10 runs (374 atoms): 256 to 537 s each on 16 vCPUs (Intel Xeon)."]}